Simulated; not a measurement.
{"formula": "NbICl3", "space_group": "Immm", "property": "spin–orbit splittings at the band edges", "method": {"name": "r²SCAN with spin–orbit coupling", "program": "dft", "known_error": "In our tests on 11 semiconductors with no atom heavier than tellurium, r²SCAN's split-off energies were typically 5% under the measured ones (in Carrier and Wei, arXiv:cond-mat/0403409), while its gaps are usually too narrow, and its spin splittings have had only one test against measurement (Sakano et al., arXiv:1205.3005)."}, "notes": ["The bands, and so the gap, were made self-consistent with spin–orbit coupling, with no atom moved.", "The crystal has an inversion, which with time reversal keeps every level twofold, so no band's spins are split.", "Coordinates of k are in the reciprocal axes of the conventional cell.", "The remaining notes are on the crystal's structure and ground state.", "The gap of a halide in r²SCAN+rVV10 is typically 25 to 35% too narrow, by our tests."], "values": {"r²SCAN_gap_without_the_coupling_eV": 1.23, "r²SCAN_gap_with_the_coupling_eV": 1.22, "valence_top_at": "near k = (0, 0.67, 0)", "conduction_bottom_at": "Γ", "valence_spin_splitting_meV": 0, "valence_spin_splitting_coefficient_α_eV_Å": 0, "conduction_spin_splitting_meV": 0, "conduction_spin_splitting_coefficient_α_eV_Å": 0}, "structure": {"cell": {"a": 7.073, "b": 8.111, "c": 9.868}, "sites": [["Nb", "4e", 0.2242, 0, 0], ["I", "4i", 0, 0, 0.2279], ["Cl", "4j", 0.5, 0, 0.1666], ["Cl", "8n", 0.2418, 0.2854, 0]], "relaxed_in": "r²SCAN+rVV10", "starting_structure": "a calculated one from the Open Quantum Materials Database"}, "ground_state": {"method": "r²SCAN+rVV10", "program": "dft", "energy_above_hull_meV_per_atom": 14, "magnetic_order": "none"}, "notes_on_the_results": {"notes": ["Without the coupling, neither edge is a threefold level that lies clear of the other bands, so no split-off energy is given.", "The remaining notes are on the crystal's structure and ground state.", "The crystal's relaxation began in space group C2/m with 10 atoms in the primitive cell, and ended within 0.03 Å of the higher symmetry of space group Immm."]}, "run_times": {"this_property": ["r²SCAN single point, 2 runs (10 atoms): 4 s (45 k-points) and 7 s (144 k-points) on 4 vCPUs (AMD EPYC 9R45).", "r²SCAN single point with band energies, 2 runs (10 atoms, 45 k-points): 11 s (bands at 47 k-points) and 13 s (bands at 77 k-points) on 4 vCPUs (Intel Xeon 6975P-C).", "r²SCAN+SOC single point with band energies (10 atoms, 45 k-points, with a search for the band edges over many further k-points): 28 s on 16 vCPUs (Intel Xeon).", "Together these used 9.8 vCPU-minutes."]}}